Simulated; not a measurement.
{"formula": "Li3NpHf2S6", "space_group": "C2/m", "property": "relaxed structure and formation energy", "method": {"name": "r²SCAN", "program": "dft", "known_error": "On compounds of Pa to Cm in our tests, with or without rVV10, it missed over 50 measured formation enthalpies by 0.07 to 0.08 eV per atom and 147 volumes by 2.2% on average."}, "notes": ["A learned potential took the relaxation's first steps, and DFT finished it. No distortion of lower symmetry was looked for, except any that an order of spins or orbitals brings, so the crystal may be unstable against one.", "The values with spin–orbit coupling rest on a further run, with no atom moved and the spins started along c. All the others leave it out. With Pa to Cm we haven't tested the coupling's effect on the formation energy against measurement, and it can differ much between functionals and between programs.", "The hull is built from a list of measured and predicted phases of these elements, in the same method. Most of those were relaxed by a learned potential and then loosely by DFT, which in a few left the potential's cell as it was.", "In our tests the cohesive energies of 22 transition metals missed by 0.4 eV per atom on average, and a compound carries its elements' errors in proportion.", "In our tests the cohesive energies of Th to Cm missed by up to 1 eV per atom.", "The states at the Fermi level are averaged over about 0.1 eV.", "A label such as Li1 counts that element's sites, in the structure's order.", "The formation energy is relative to bcc Li, α-Np, hcp Hf and orthorhombic S₈.", "Our list of phases has no other structure of this formula, so none was compared.", "A partly filled 5f shell has several states in r²SCAN, and a calculation can end in one that is up to 0.1 eV per atom above the lowest, with another gap and another ranking of the magnetic orders. In our tests, r²SCAN's volumes for metals with moments on uranium, plutonium or americium ran from 6% too small to 15% too large.", "The moments on neptunium are the spins alone, without the orbital moment, which opposes the spin and is usually as large or larger. The real moments on neptunium, and their order, may be quite different, and in many such metals they vanish.", "Neptunium has no stable isotope, so this crystal is radioactive.", "DFT can miss strong correlation in the 5f bands of neptunium, so the real states at the Fermi level may be quite different.", "r²SCAN can give a metal moments that are too large, or that the real one lacks, and can choose the wrong order."], "structure": {"cell": {"a": 6.437, "b": 11.146, "c": 6.568, "beta": 109.18}, "sites": [["Li", "2a", 0, 0, 0], ["Li", "4g", 0, 0.3346, 0], ["Np", "2d", 0, 0.5, 0.5], ["Hf", "4h", 0, 0.1666, 0.5], ["S", "4i", 0.2291, 0, 0.751], ["S", "8j", 0.2393, 0.1777, 0.2516]], "relaxed_in": "r²SCAN", "before_relaxation": {"source": "a calculated one from the Alexandria database", "space_group": "C2/m", "cell": {"a": 6.412, "b": 11.096, "c": 6.572, "beta": 109.02}, "sites": [["Li", "2a", 0, 0, 0], ["Li", "4g", 0, 0.3348, 0], ["Np", "2d", 0, 0.5, 0.5], ["Hf", "4h", 0, 0.1662, 0.5], ["S", "4i", 0.2333, 0, 0.7514], ["S", "8j", 0.2414, 0.1756, 0.2512]]}}, "values": {"formation_energy_eV_per_atom": -1.738, "energy_above_hull_meV_per_atom": 56, "cohesive_energy_eV_per_atom": 5.03, "band_gap_eV": 0.0, "states_at_fermi_level_per_eV_per_atom": 0.28, "unenhanced_sommerfeld_coefficient_mJ_per_K2_per_mol_of_atoms": 0.66, "density_g_per_cm3": 6.02, "volume_Å3_per_atom": 18.54, "magnetic_order": "antiferromagnetic", "kind_of_order_is_decided_in_this_method": true, "net_moment_μB_per_formula_unit": 0.0, "formation_energy_with_spin_orbit_eV_per_atom": -1.724, "band_gap_with_spin_orbit_eV": 0.0, "states_at_fermi_level_with_spin_orbit_per_eV_per_atom": 0.26, "dimensions_of_bonding": 3, "is_polar": false, "nearest_neighbours_Å": {"Li–S": 2.54, "Hf–S": 2.59, "Np–S": 2.76}, "neighbours": {"Li1": "6 S (2 at 2.54 and 4 at 2.71 Å) [LiS₆ octahedron, angles 86 to 94°]", "Li2": "6 S (2 at 2.55, 2 at 2.69 and 2 at 2.72 Å) [LiS₆ octahedron, angles 86 to 94°]", "Np": "6 S (4 at 2.76 and 2 at 2.77 Å) [NpS₆ octahedron]", "Hf": "6 S (4 at 2.59 and 2 at 2.60 Å) [HfS₆ octahedron, angles 88 to 96°]", "S1": "3 Li (1 at 2.54 and 2 at 2.69 Å), 2 Hf at 2.60 Å and 1 Np at 2.77 Å", "S2": "3 Li (1 at 2.55, 1 at 2.71 and 1 at 2.72 Å), 2 Hf at 2.59 Å and 1 Np at 2.76 Å"}, "shortest_distances_of_other_pairs_Å": {"Li–Li": 3.69, "Hf–Hf": 3.71, "Np–Hf": 3.72, "Li–Np": 3.77, "Li–Hf": 3.77}, "lowest_mixture_of_other_formulas": [{"formula": "Li2HfS3", "space_group": "C2/m", "share_of_atoms": 0.5, "formation_energy_eV_per_atom": -1.739, "structure_is_from": "Alexandria"}, {"formula": "Np2S3", "space_group": "Pnma", "share_of_atoms": 0.208, "formation_energy_eV_per_atom": -2.181, "structure_is_from": "the Materials Project"}, {"formula": "HfS", "space_group": "P-6m2", "share_of_atoms": 0.167, "formation_energy_eV_per_atom": -1.689, "structure_is_from": "the Materials Project"}, {"formula": "Li2S", "space_group": "Fm-3m", "share_of_atoms": 0.125, "formation_energy_eV_per_atom": -1.511, "structure_is_from": "the Materials Project"}], "energy_above_that_mixture_meV_per_atom": 56}, "notes_on_the_results": {"notes": ["Through its 6 S, each Li shares edges with 6 Li, 2 Np and 4 Hf, and corners with 2 Np and 4 Hf. Through its 6 S, Np shares edges with 6 Li and 6 Hf, and corners with 6 Li. Through its 6 S, Hf shares edges with 6 Li, 3 Np and 3 Hf, and corners with 6 Li."]}, "run_times": {"relaxation_and_ground_state": ["The learned potential PET-OMat, first guess at the structure, which DFT may not use (12 atoms): 11 s on 4 vCPUs (Intel Xeon).", "r²SCAN single point (12 atoms, 45 k-points, spin-polarised): 62 s on 4 vCPUs (Intel Xeon).", "r²SCAN single point, 9 runs (spin-polarised): from 29 s (12 atoms, 6×6×6 k-mesh, light settings) to 4.3 min (24 atoms, 224 k-points) on 16 vCPUs (Intel Xeon), summing to 17 min.", "r²SCAN relaxation (12 atoms, 192 k-points, spin-polarised, 6 steps): 4.2 min on 16 vCPUs (Intel Xeon).", "r²SCAN single point with band energies (24 atoms, 224 k-points, bands at 180 k-points, spin-polarised): 6.2 min on 16 vCPUs (Intel Xeon).", "r²SCAN single point with density of states (24 atoms, 48 k-points, 384-point k-mesh for the density of states, spin-polarised): 3.3 min on 16 vCPUs (Intel Xeon).", "r²SCAN+SOC single point with density of states (24 atoms, 48 k-points, 384-point k-mesh for the density of states): 23 min on 16 vCPUs (Intel Xeon).", "Together these used 14 vCPU-hours."]}}